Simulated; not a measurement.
{"formula": "Na3Mg2NpS6", "space_group": "C2/m", "property": "altermagnetism and spin splitting", "method": {"name": "r²SCAN", "program": "dft", "known_error": "Its classing of a given order agreed with a second analysis for all 137 antiferromagnets in our tests, so it is as sure as the calculated order and structure."}, "notes": ["These values belong to the calculated collinear order, which may well not be the real one, and another order would have others.", "The values leave out spin–orbit coupling.", "The remaining notes are on the crystal's structure and ground state.", "A partly filled 5f shell has several states in r²SCAN, and a calculation can end in one that is up to 0.1 eV per atom above the lowest, with another gap and another ranking of the magnetic orders.", "The moments on neptunium are the spins alone, without the orbital moment, which opposes the spin and is usually as large or larger. The real moments on neptunium, and their order, may be quite different, or they may vanish.", "r²SCAN puts the filled 5f levels of neptunium too high and the empty ones too low, so the real gap may be much wider than r²SCAN's.", "With spin–orbit coupling a gap in r²SCAN is usually too narrow, so it needn't be nearer the real one than the gap without.", "r²SCAN can choose the wrong magnetic order, or give one to a crystal that really has none."], "values": {"is_altermagnet": false, "largest_spin_moment_within_a_sphere_μB": 2.37}, "structure": {"cell": {"a": 6.574, "b": 11.393, "c": 6.968, "beta": 108.3}, "sites": [["Na", "2a", 0, 0, 0], ["Na", "4g", 0, 0.3321, 0], ["Mg", "4h", 0, 0.1667, 0.5], ["Np", "2d", 0, 0.5, 0.5], ["S", "4i", 0.2422, 0, 0.7201], ["S", "8j", 0.2393, 0.3342, 0.7208]], "relaxed_in": "r²SCAN", "starting_structure": "a calculated one from the Alexandria database"}, "ground_state": {"method": "r²SCAN", "program": "dft", "energy_above_hull_meV_per_atom": 19, "magnetic_order": "antiferromagnetic"}, "notes_on_the_results": {"notes": ["In the calculated order, spins are opposed in 2/3 of the Np–Np pairs at 6.58 Å and in all at 6.97 Å. The real crystal's pattern can be another.", "It isn't an altermagnet, since a translation takes one spin's atoms to the other's, which makes the two spins' bands the same at every k-point. None of the orders that were searched is one."]}}